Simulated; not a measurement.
{"formula": "Ba4Sr3Ca", "space_group": "C2/m", "property": "relaxed structure and formation energy", "method": {"name": "r²SCAN", "program": "dft", "known_error": "On alloys and other crystals with few anions or none in our tests, it missed measured formation enthalpies by 0.05 eV per atom and volumes by 1.5% on average. Its competing phases and elements may have used any of our builds. Put on one zero, their energies agreed within 0.13 meV per atom in nine of ten, but about one magnetic run in fifty ended in another state."}, "notes": ["A learned potential took the relaxation's first steps, and DFT finished it. No distortion of lower symmetry was looked for, except any that an order of spins or orbitals brings, so the crystal may be unstable against one.", "The hull is built from a list of measured and predicted phases of these elements, in the same method. Most of those were relaxed by a learned potential and then loosely by DFT, which in a few left the potential's cell as it was.", "The states at the Fermi level are averaged over about 0.1 eV.", "A label such as Ba1 counts that element's sites, in the structure's order.", "The formation energy is relative to bcc Ba, fcc Sr (ferromagnetic in r²SCAN, unlike the real metal; the moments lower that metal by about 8 meV per Sr atom) and fcc Ca."], "caution": "Some of these results are doubtful; see the notes after them.", "values": {"formation_energy_eV_per_atom": -0.011, "energy_above_hull_meV_per_atom": 6, "cohesive_energy_eV_per_atom": 1.96, "band_gap_eV": 0.0, "states_at_fermi_level_per_eV_per_atom": 0.47, "unenhanced_sommerfeld_coefficient_mJ_per_K2_per_mol_of_atoms": 1.12, "density_g_per_cm3": 2.93, "volume_Å3_per_atom": 60.29, "magnetic_order": "antiferromagnetic", "kind_of_order_is_decided_in_this_method": true, "net_moment_μB_per_formula_unit": 0.0, "dimensions_of_bonding": 3, "is_polar": false, "nearest_neighbours_Å": {"Sr–Ca": 4.21, "Sr–Sr": 4.24, "Ba–Sr": 4.28, "Ba–Ba": 4.41}, "neighbours": {"Ba1": "9 Ba at 4.41 to 4.52 Å and 3 Sr (2 at 4.50 and 1 at 4.61 Å) [cuboctahedron]", "Ba2": "6 Sr (2 at 4.28, 2 at 4.39 and 2 at 4.43 Å), 1 Ca at 4.29 Å and 5 Ba (2 at 4.44, 1 at 4.47 and 2 at 4.52 Å) [anticuboctahedron]", "Sr1": "4 Sr (2 at 4.24 and 2 at 4.44 Å), 4 Ba at 4.28 Å and 4 Ca at 4.41 Å [cuboctahedron]", "Sr2": "2 Ca at 4.21 Å, 3 Sr (1 at 4.24 and 2 at 4.44 Å) and 7 Ba at 4.39 to 4.61 Å [anticuboctahedron]", "Ca": "8 Sr (4 at 4.21 and 4 at 4.41 Å) and 2 Ba at 4.29 Å"}, "lowest_mixture_of_other_formulas": [{"formula": "Ba13Sr2", "space_group": "P-1", "share_of_atoms": 0.511, "formation_energy_eV_per_atom": -0.022, "structure_is_from": "Alexandria"}, {"formula": "Sr2Ca", "space_group": "P-3m1", "share_of_atoms": 0.375, "formation_energy_eV_per_atom": -0.01, "structure_is_from": "our own calculations"}, {"formula": "BaSr", "space_group": "C2/m", "share_of_atoms": 0.114, "formation_energy_eV_per_atom": -0.016, "structure_is_by_analogy": true}], "energy_above_that_mixture_meV_per_atom": 6}, "structure": {"cell": {"a": 29.521, "b": 4.439, "c": 7.623, "beta": 105.03}, "sites": [["Ba", "4i", 0.2515, 0, 0.2518], ["Ba", "4i", 0.3794, 0, 0.0416], ["Sr", "2a", 0, 0, 0], ["Sr", "4i", 0.1178, 0, 0.4582], ["Ca", "2d", 0, 0.5, 0.5]], "relaxed_in": "r²SCAN", "before_relaxation": {"source": "a calculated one from the Alexandria database", "space_group": "C2/m", "cell": {"a": 29.254, "b": 4.318, "c": 7.51, "beta": 104.56}, "sites": [["Ba", "4i", 0.2505, 0, 0.2524], ["Ba", "4i", 0.3785, 0, 0.0499], ["Sr", "2a", 0, 0, 0], ["Sr", "4i", 0.1195, 0, 0.452], ["Ca", "2d", 0, 0.5, 0.5]]}}, "notes_on_the_results": {"notes": ["Another structure of this formula, one from Alexandria in space group P4/mmm, lies 1 meV per atom above the crystal, which counts as a tie, and its volume is about 2% smaller.", "DFT often gives a metal weak moments that the real one lacks, so this one's may not be real."]}, "run_times": {"relaxation_and_ground_state": ["The learned potential PET-MAD, first guess at the structure, which DFT may not use (8 atoms): 13 s on 4 vCPUs (Intel Xeon).", "r²SCAN single point, 2 runs (8 atoms): 13 s (80 k-points, light settings) and 57 s (36 k-points, spin-polarised) on 4 vCPUs (AMD EPYC).", "r²SCAN single point, 16 runs (spin-polarised, light settings): from 10 s (8 atoms, 80 k-points) to 81 s (16 atoms, 40 k-points) on 16 vCPUs (AMD EPYC), summing to 8.8 min.", "r²SCAN relaxation, 4 runs (8 atoms, spin-polarised): from 63 s (80 k-points, 8 steps) to 2.3 min (192 k-points, 5 steps) on 16 vCPUs (AMD EPYC), summing to 6.7 min.", "r²SCAN single point with band energies (8 atoms, 192 k-points, bands at 146 k-points, spin-polarised): 2.0 min on 16 vCPUs (AMD EPYC).", "Together these used 4.8 vCPU-hours."]}}